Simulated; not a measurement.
{"material": "amorphous HfSiO₄ on Si", "family": "amorphous insulators on silicon, germanium and other cubic channels", "design": {"channel": "Si", "host": "Hf", "guest": "Si", "share": 0.5, "nitrogen": 0}, "what": "one periodic stack of amorphous HfSiO₄ and Si(001), with two interfaces", "formula": "Hf20O96Si108", "method": "A stack is periodic, with two abrupt interfaces on Si(001), and has no native oxide, interlayer, hydrogen or fixed charge. The insulator has just enough extra anions to take the electrons of the faces' cut bonds. The insulator was melted and quenched between the faces by the learned potential PET-MAD, with every mass set to 25 u, under restraints that keep the channel whole, its back bonds free of anions, the anions apart and the film unpolarised. Then r²SCAN relaxed it for up to about eight steps at one k-point, with the channel's inner planes held, and lined up the two sides by the potentials at their atoms. The insulator's edges are medians over 6 cells of the glass alone, which PET-MAD quenched and r²SCAN relaxed. They are from PBE0 with 1/ε∞ of exact exchange, in one snapshot of PET-MAD's zero-point and 300 K vibrations. The channel's edges are HSE06's at r²SCAN's lattice, with the valence edge raised as spin–orbit coupling raises r²SCAN's. The code is our DFT code, but for the channel's lattice and spin–orbit shift and the glass's ε∞, which are VASP's.", "check_against_measurements": {"summary": "This method failed its check, against internal photoemission from one group on 12 channels and photoemission from seven groups on silicon. Between channels, a change in the insulator's conduction edge over the channel's valence edge was 0.68 eV off (root mean square), where 0.5 was allowed and predicting no change gives 0.70. A change of insulator was 0.69 eV off for electrons, against 0.64, and 0.87 for holes, against 0.92. Without silica, both were about twice as far off as predicting no change. Against internal photoemission, the conduction edges of insulators other than silica lay 0.5 eV too low on silicon, on average, and 0.5 eV too high on germanium. Barriers for holes were 0.7 eV too high on average, and Al₂O₃'s and HfO₂'s on silicon 0.9 to 2.3 eV too high. Nine of the alloy channels weren't compared, SiGe among them. The channel's gap, which the barrier for electrons subtracts, is unchecked, as are the density, the permittivity and the bonds.", "properties": {}}, "caveats": ["The potential feels no long-range field, and it sets where the ions near the interface end up, and so the interface's dipole. Melting eight pairs again in r²SCAN moved their mean barriers by up to 0.7 eV, and the standard errors leave that out.", "A stack has a gap if r²SCAN gives it over 0.3 eV at its one k-point. The others are averaged in, and the mean is unsound if they are the majority.", "By our own rule, a cell is partly crystallised if its cations' strongest Bragg peak is over half a perfect crystal's. Glassy ones have 0.15 to 0.4 of it, and some lie between.", "The hybrid's gaps of these glasses can miss those of real films by about 2 eV either way. Silica's is 9.9 eV against a measured 8.9 (Afanas'ev and Stesmans, 2000)."], "against_photoemission": "This very pair wasn't compared. In the check's Si₀.₆Hf₀.₄O₂ on Si, the insulator's conduction edge over the channel's valence edge is 0.28 eV above one group's measured value, and the barrier for holes is 1.22 eV above one group's measured value. This design may miss by another amount.", "this_stack": {"electron_barrier_ev": 2.091, "hole_barrier_ev": 4.353, "r2scan_gap_at_one_k_point_ev": 1.261}, "mean_of_all_stacks": {"electron_barrier_ev": 2.075, "hole_barrier_ev": 4.368, "percent_with_a_gap": 100.0}, "partly_crystallised": false, "strongest_bragg_peak_of_the_cations": 0.166, "mean_atom_of_the_channel_faces": {"bonds_to_insulator_anions": 2.0, "bonds_to_insulator_cations": 0.0, "bonds_along_the_face": 0.0, "share_with_under_four_bonds": 0.0}, "largest_force_left_ev_angstrom": 0.022, "quench_ps": 13.8, "structure_from_learned_potential": {"lattice_angstrom": [[10.88, 0.0, 0.0], [0.0, 10.88, 0.0], [0.0, 0.0, 32.961]], "sites_fractional": [["Si", 0.0214, 0.025, 0.4081], ["Si", 0.2347, 0.224, 0.4119], ["Si", 0.9908, 0.4785, 0.4123], ["Si", 0.261, 0.7664, 0.4143], ["Si", 0.4805, 0.9603, 0.4125], ["Si", 0.7653, 0.2923, 0.4155], ["Si", 0.5364, 0.5294, 0.4119], ["Si", 0.7427, 0.7372, 0.4126], ["Si", 0.1302, 0.3707, 0.3713], ["Si", 0.3835, 0.1196, 0.3736], ["Si", 0.127, 0.8757, 0.3704], ["Si", 0.3748, 0.624, 0.3747], ["Si", 0.6316, 0.3861, 0.369], ["Si", 0.8653, 0.1325, 0.3747], ["Si", 0.6268, 0.8682, 0.3699], ["Si", 0.8835, 0.6258, 0.3727], ["Si", 0.9971, 0.2495, 0.3309], ["Si", 0.2545, 0.0019, 0.3302], ["Si", 0.0018, 0.7512, 0.3302], ["Si", 0.2525, 0.5002, 0.3314], ["Si", 0.5026, 0.2514, 0.3316], ["Si", 0.7491, 0.0025, 0.3313], ["Si", 0.4975, 0.7457, 0.3301], ["Si", 0.7574, 0.5069, 0.3289], ["Si", 0.125, 0.125, 0.2888], ["Si", 0.375, 0.375, 0.2888], ["Si", 0.125, 0.625, 0.2888], ["Si", 0.375, 0.875, 0.2888], ["Si", 0.625, 0.125, 0.2888], ["Si", 0.875, 0.375, 0.2888], ["Si", 0.625, 0.625, 0.2888], ["Si", 0.875, 0.875, 0.2888], ["Si", 0.0, 0.0, 0.2476], ["Si", 0.25, 0.25, 0.2476], ["Si", 0.0, 0.5, 0.2476], ["Si", 0.25, 0.75, 0.2476], ["Si", 0.5, 0.0, 0.2476], ["Si", 0.75, 0.25, 0.2476], ["Si", 0.5, 0.5, 0.2476], ["Si", 0.75, 0.75, 0.2476], ["Si", 0.125, 0.375, 0.2063], ["Si", 0.375, 0.125, 0.2063], ["Si", 0.125, 0.875, 0.2063], ["Si", 0.375, 0.625, 0.2063], ["Si", 0.625, 0.375, 0.2063], ["Si", 0.875, 0.125, 0.2063], ["Si", 0.625, 0.875, 0.2063], ["Si", 0.875, 0.625, 0.2063], ["Si", 0.0, 0.25, 0.165], ["Si", 0.25, 0.0, 0.165], ["Si", 0.0, 0.75, 0.165], ["Si", 0.25, 0.5, 0.165], ["Si", 0.5, 0.25, 0.165], ["Si", 0.75, 0.0, 0.165], ["Si", 0.5, 0.75, 0.165], ["Si", 0.75, 0.5, 0.165], ["Si", 0.125, 0.125, 0.1238], ["Si", 0.375, 0.375, 0.1238], ["Si", 0.125, 0.625, 0.1238], ["Si", 0.375, 0.875, 0.1238], ["Si", 0.625, 0.125, 0.1238], ["Si", 0.875, 0.375, 0.1238], ["Si", 0.625, 0.625, 0.1238], ["Si", 0.875, 0.875, 0.1238], ["Si", 0.993, 0.0013, 0.0821], ["Si", 0.2505, 0.2533, 0.082], ["Si", 0.0014, 0.4949, 0.0821], ["Si", 0.2469, 0.752, 0.0825], ["Si", 0.5021, 0.9973, 0.083], ["Si", 0.7484, 0.2553, 0.0808], ["Si", 0.496, 0.5017, 0.0816], ["Si", 0.7479, 0.7561, 0.0823], ["Si", 0.129, 0.3762, 0.0378], ["Si", 0.3779, 0.1234, 0.0436], ["Si", 0.1079, 0.8647, 0.0422], ["Si", 0.3732, 0.6315, 0.0404], ["Si", 0.618, 0.378, 0.0388], ["Si", 0.8763, 0.1323, 0.0389], ["Si", 0.6232, 0.8789, 0.0384], ["Si", 0.8716, 0.623, 0.0448], ["Si", 0.0355, 0.2196, 0.9976], ["Si", 0.231, 0.0049, 0.01], ["Si", 0.0063, 0.7151, 0.9981], ["Si", 0.2327, 0.5285, 0.9985], ["Si", 0.5074, 0.2337, 0.9988], ["Si", 0.7258, 0.0334, 0.0001], ["Si", 0.5158, 0.7318, 0.9971], ["Si", 0.7272, 0.5295, 0.0022], ["O", 0.956, 0.7264, 0.699], ["O", 0.5425, 0.6492, 0.7507], ["O", 0.9765, 0.97, 0.4509], ["Si", 0.9397, 0.368, 0.7439], ["Si", 0.7483, 0.9833, 0.6391], ["O", 0.3043, 0.4851, 0.9571], ["O", 0.3037, 0.2981, 0.7906], ["O", 0.7143, 0.8126, 0.7378], ["O", 0.4337, 0.4105, 0.8894], ["O", 0.9953, 0.2705, 0.8751], ["O", 0.126, 0.1246, 0.4205], ["Hf", 0.4719, 0.6823, 0.636], ["O", 0.881, 0.7125, 0.5747], ["O", 0.2622, 0.5115, 0.4966], ["Si", 0.6069, 0.3855, 0.4852], ["Si", 0.3258, 0.9694, 0.7278], ["Si", 0.4442, 0.3871, 0.6782], ["O", 0.2836, 0.266, 0.4558], ["Si", 0.5067, 0.9634, 0.5912], ["O", 0.2733, 0.2744, 0.5549], ["O", 0.6608, 0.9259, 0.8684], ["O", 0.303, 0.7308, 0.6628], ["O", 0.558, 0.5015, 0.824], ["O", 0.6504, 0.942, 0.6041], ["Si", 0.8974, 0.4347, 0.6186], ["O", 0.5827, 0.6083, 0.5962], ["Hf", 0.6249, 0.912, 0.5047], ["O", 0.4825, 0.0084, 0.9331], ["O", 0.6344, 0.1131, 0.7793], ["O", 0.8316, 0.4711, 0.5768], ["Si", 0.3497, 0.3712, 0.9291], ["O", 0.5844, 0.3673, 0.6942], ["O", 0.2015, 0.7152, 0.4567], ["O", 0.1936, 0.2368, 0.6541], ["Si", 0.8873, 0.8996, 0.4814], ["Si", 0.8936, 0.3632, 0.8558], ["O", 0.3742, 0.5954, 0.7931], ["Si", 0.3847, 0.8995, 0.9376], ["O", 0.4274, 0.5397, 0.6785], ["O", 0.5808, 0.7422, 0.8239], ["O", 0.9247, 0.7347, 0.9577], ["Hf", 0.7165, 0.5996, 0.5551], ["O", 0.0184, 0.2447, 0.9492], ["O", 0.8593, 0.0729, 0.6256], ["Si", 0.0994, 0.2265, 0.9077], ["O", 0.3096, 0.8932, 0.8955], ["O", 0.0947, 0.7832, 0.5894], ["Si", 0.7218, 0.423, 0.6936], ["O", 0.622, 0.1405, 0.9856], ["O", 0.4343, 0.2839, 0.9584], ["O", 0.6891, 0.288, 0.4584], ["O", 0.9802, 0.3106, 0.6168], ["O", 0.9725, 0.457, 0.8291], ["O", 0.4574, 0.7767, 0.9534], ["O", 0.308, 0.9855, 0.6795], ["Hf", 0.3408, 0.6617, 0.7223], ["O", 0.8246, 0.7792, 0.8321], ["O", 0.6635, 0.0341, 0.6761], ["O", 0.8263, 0.863, 0.6561], ["Hf", 0.9538, 0.9256, 0.7071], ["Hf", 0.3349, 0.3478, 0.5053], ["O", 0.7078, 0.6961, 0.8939], ["Si", 0.6494, 0.6946, 0.718], ["O", 0.9774, 0.8428, 0.5153], ["Hf", 0.3148, 0.2097, 0.6084], ["O", 0.6361, 0.6367, 0.4257], ["O", 0.8007, 0.3407, 0.7256], ["O", 0.0586, 0.6759, 0.8115], ["Hf", 0.6491, 0.9881, 0.733], ["O", 0.8039, 0.8021, 0.4534], ["Hf", 0.8184, 0.1467, 0.7906], ["O", 0.1221, 0.6234, 0.986], ["O", 0.0412, 0.0929, 0.694], ["O", 0.5109, 0.3153, 0.5143], ["O", 0.2998, 0.8292, 0.7413], ["O", 0.6839, 0.4878, 0.5085], ["O", 0.1866, 0.587, 0.7306], ["O", 0.8963, 0.0272, 0.8243], ["Hf", 0.9619, 0.7338, 0.6358], ["O", 0.225, 0.3084, 0.9113], ["O", 0.6468, 0.2151, 0.8999], ["O", 0.6217, 0.6294, 0.9868], ["Hf", 0.0317, 0.655, 0.7487], ["Si", 0.067, 0.563, 0.8449], ["Hf", 0.8513, 0.6125, 0.9179], ["Si", 0.6935, 0.7864, 0.8549], ["O", 0.2027, 0.5014, 0.847], ["O", 0.5054, 0.9764, 0.543], ["O", 0.0579, 0.3528, 0.7147], ["O", 0.1732, 0.0564, 0.6063], ["O", 0.2852, 0.9296, 0.972], ["O", 0.7201, 0.5713, 0.7049], ["O", 0.3357, 0.0603, 0.8379], ["Si", 0.5209, 0.627, 0.8005], ["O", 0.0147, 0.8558, 0.7598], ["O", 0.5034, 0.2725, 0.8283], ["O", 0.658, 0.7475, 0.5231], ["O", 0.7973, 0.444, 0.8839], ["O", 0.4628, 0.0028, 0.7454], ["O", 0.7805, 0.2896, 0.832], ["Hf", 0.1902, 0.2329, 0.714], ["O", 0.4203, 0.3406, 0.6326], ["O", 0.7885, 0.987, 0.503], ["O", 0.8312, 0.0326, 0.7393], ["O", 0.0523, 0.5291, 0.4539], ["Hf", 0.0278, 0.1457, 0.6348], ["Hf", 0.6226, 0.3552, 0.8652], ["Si", 0.1503, 0.5983, 0.4834], ["O", 0.7839, 0.4091, 0.6503], ["O", 0.8049, 0.4955, 0.9621], ["Hf", 0.9804, 0.8674, 0.8194], ["O", 0.9305, 0.5118, 0.755], ["O", 0.0745, 0.877, 0.6596], ["O", 0.5672, 0.7505, 0.6807], ["Hf", 0.3585, 0.4309, 0.827], ["O", 0.0094, 0.6082, 0.8875], ["O", 0.5549, 0.9797, 0.4539], ["Hf", 0.6465, 0.0417, 0.9138], ["Si", 0.01, 0.7438, 0.5501], ["O", 0.155, 0.0927, 0.8955], ["O", 0.4204, 0.8435, 0.6056], ["O", 0.9741, 0.5546, 0.6353], ["Hf", 0.4147, 0.1488, 0.7938], ["O", 0.8838, 0.3804, 0.425], ["O", 0.5057, 0.4531, 0.4537], ["O", 0.1361, 0.9154, 0.8435], ["O", 0.3513, 0.3225, 0.7098], ["O", 0.9559, 0.2578, 0.7762], ["Hf", 0.2364, 0.8947, 0.633], ["O", 0.4391, 0.079, 0.6108], ["O", 0.1384, 0.1119, 0.9944], ["Si", 0.235, 0.994, 0.868], ["O", 0.0775, 0.6362, 0.5245], ["O", 0.3662, 0.8686, 0.4251], ["O", 0.7671, 0.9875, 0.9552], ["O", 0.2559, 0.0857, 0.7501]]}, "structure_after_r2scan": {"lattice_angstrom": [[10.88, 0.0, 0.0], [0.0, 10.88, 0.0], [0.0, 0.0, 32.961]], "sites_fractional": [["Si", 0.0209, 0.0268, 0.4073], ["Si", 0.2319, 0.2235, 0.4102], ["Si", 0.9904, 0.478, 0.4118], ["Si", 0.2617, 0.7689, 0.4137], ["Si", 0.4788, 0.9623, 0.4109], ["Si", 0.7667, 0.2932, 0.4142], ["Si", 0.5345, 0.5297, 0.4114], ["Si", 0.7382, 0.7371, 0.4121], ["Si", 0.1284, 0.371, 0.3707], ["Si", 0.3821, 0.1208, 0.373], ["Si", 0.1263, 0.8768, 0.3705], ["Si", 0.373, 0.6241, 0.3748], ["Si", 0.631, 0.3869, 0.3688], ["Si", 0.865, 0.1331, 0.3743], ["Si", 0.6251, 0.8689, 0.3694], ["Si", 0.883, 0.6269, 0.3734], ["Si", 0.9964, 0.2494, 0.3303], ["Si", 0.254, 0.0015, 0.3297], ["Si", 0.0015, 0.7513, 0.3302], ["Si", 0.2518, 0.5001, 0.3309], ["Si", 0.5025, 0.2516, 0.3311], ["Si", 0.7493, 0.0021, 0.3309], ["Si", 0.497, 0.7449, 0.3298], ["Si", 0.7577, 0.5076, 0.3289], ["Si", 0.125, 0.125, 0.2888], ["Si", 0.375, 0.375, 0.2888], ["Si", 0.125, 0.625, 0.2888], ["Si", 0.375, 0.875, 0.2888], ["Si", 0.625, 0.125, 0.2888], ["Si", 0.875, 0.375, 0.2888], ["Si", 0.625, 0.625, 0.2888], ["Si", 0.875, 0.875, 0.2888], ["Si", 0.0, 0.0, 0.2476], ["Si", 0.25, 0.25, 0.2476], ["Si", 0.0, 0.5, 0.2476], ["Si", 0.25, 0.75, 0.2476], ["Si", 0.5, 0.0, 0.2476], ["Si", 0.75, 0.25, 0.2476], ["Si", 0.5, 0.5, 0.2476], ["Si", 0.75, 0.75, 0.2476], ["Si", 0.125, 0.375, 0.2063], ["Si", 0.375, 0.125, 0.2063], ["Si", 0.125, 0.875, 0.2063], ["Si", 0.375, 0.625, 0.2063], ["Si", 0.625, 0.375, 0.2063], ["Si", 0.875, 0.125, 0.2063], ["Si", 0.625, 0.875, 0.2063], ["Si", 0.875, 0.625, 0.2063], ["Si", 0.0, 0.25, 0.165], ["Si", 0.25, 0.0, 0.165], ["Si", 0.0, 0.75, 0.165], ["Si", 0.25, 0.5, 0.165], ["Si", 0.5, 0.25, 0.165], ["Si", 0.75, 0.0, 0.165], ["Si", 0.5, 0.75, 0.165], ["Si", 0.75, 0.5, 0.165], ["Si", 0.125, 0.125, 0.1238], ["Si", 0.375, 0.375, 0.1238], ["Si", 0.125, 0.625, 0.1238], ["Si", 0.375, 0.875, 0.1238], ["Si", 0.625, 0.125, 0.1238], ["Si", 0.875, 0.375, 0.1238], ["Si", 0.625, 0.625, 0.1238], ["Si", 0.875, 0.875, 0.1238], ["Si", 0.9944, 0.9999, 0.0821], ["Si", 0.2511, 0.252, 0.0824], ["Si", 0.0017, 0.4945, 0.0824], ["Si", 0.2468, 0.7515, 0.0826], ["Si", 0.5029, 0.9962, 0.0834], ["Si", 0.7495, 0.2539, 0.081], ["Si", 0.4972, 0.5006, 0.082], ["Si", 0.749, 0.7545, 0.0825], ["Si", 0.1289, 0.3743, 0.0383], ["Si", 0.3775, 0.1209, 0.0442], ["Si", 0.1078, 0.8626, 0.0418], ["Si", 0.3737, 0.6297, 0.041], ["Si", 0.6182, 0.3756, 0.0391], ["Si", 0.8774, 0.1307, 0.0388], ["Si", 0.6231, 0.8765, 0.0388], ["Si", 0.8718, 0.6212, 0.0447], ["Si", 0.0379, 0.2177, 0.998], ["Si", 0.2319, 0.0032, 0.0104], ["Si", 0.0076, 0.7113, 0.9984], ["Si", 0.2339, 0.5253, 0.9996], ["Si", 0.5084, 0.2289, 0.0001], ["Si", 0.7264, 0.0296, 0.001], ["Si", 0.516, 0.729, 0.998], ["Si", 0.727, 0.5265, 0.0028], ["O", 0.9541, 0.7248, 0.6971], ["O", 0.5278, 0.6365, 0.7504], ["O", 0.9717, 0.9712, 0.4497], ["Si", 0.9374, 0.3645, 0.7385], ["Si", 0.739, 0.9785, 0.6374], ["O", 0.3052, 0.4803, 0.9582], ["O", 0.3103, 0.2996, 0.7908], ["O", 0.6928, 0.8076, 0.7354], ["O", 0.437, 0.4075, 0.8912], ["O", 0.0, 0.2691, 0.8749], ["O", 0.1247, 0.1249, 0.4217], ["Hf", 0.4631, 0.665, 0.6306], ["O", 0.8809, 0.7146, 0.5733], ["O", 0.2646, 0.5144, 0.4968], ["Si", 0.6064, 0.3812, 0.4837], ["Si", 0.3202, 0.9729, 0.7259], ["Si", 0.4383, 0.3734, 0.6735], ["O", 0.284, 0.2689, 0.4537], ["Si", 0.496, 0.9453, 0.5873], ["O", 0.2704, 0.2728, 0.551], ["O", 0.663, 0.9206, 0.8683], ["O", 0.2965, 0.7308, 0.6589], ["O", 0.5634, 0.4907, 0.8227], ["O", 0.6355, 0.9316, 0.605], ["Si", 0.892, 0.4384, 0.6148], ["O", 0.5861, 0.5995, 0.5943], ["Hf", 0.6264, 0.9105, 0.501], ["O", 0.4862, 0.0029, 0.9337], ["O", 0.6361, 0.1084, 0.7784], ["O", 0.84, 0.4739, 0.5711], ["Si", 0.352, 0.3664, 0.9306], ["O", 0.5793, 0.3664, 0.6902], ["O", 0.202, 0.7171, 0.4564], ["O", 0.183, 0.236, 0.6479], ["Si", 0.8845, 0.9018, 0.4805], ["Si", 0.894, 0.3566, 0.8555], ["O", 0.3723, 0.5953, 0.802], ["Si", 0.3858, 0.8961, 0.9382], ["O", 0.409, 0.5241, 0.6708], ["O", 0.586, 0.7341, 0.8228], ["O", 0.9275, 0.7282, 0.9572], ["Hf", 0.7169, 0.5983, 0.5518], ["O", 0.0205, 0.2441, 0.9493], ["O", 0.8462, 0.0688, 0.6214], ["Si", 0.1019, 0.2234, 0.9081], ["O", 0.312, 0.8915, 0.8958], ["O", 0.0952, 0.7842, 0.5875], ["Si", 0.7157, 0.4248, 0.6882], ["O", 0.6223, 0.136, 0.9864], ["O", 0.4354, 0.2778, 0.9594], ["O", 0.6894, 0.2846, 0.4573], ["O", 0.9655, 0.3092, 0.6155], ["O", 0.9675, 0.4502, 0.8269], ["O", 0.4563, 0.7723, 0.9541], ["O", 0.2945, 0.9901, 0.6779], ["Hf", 0.3393, 0.666, 0.7151], ["O", 0.8264, 0.7775, 0.8306], ["O", 0.6578, 0.0325, 0.6747], ["O", 0.8224, 0.8614, 0.6546], ["Hf", 0.9533, 0.9206, 0.7051], ["Hf", 0.3376, 0.35, 0.5023], ["O", 0.711, 0.6917, 0.8932], ["Si", 0.6321, 0.6859, 0.7171], ["O", 0.976, 0.8425, 0.5135], ["Hf", 0.3033, 0.199, 0.6033], ["O", 0.6326, 0.637, 0.4267], ["O", 0.8039, 0.3407, 0.7164], ["O", 0.0569, 0.6672, 0.8094], ["Hf", 0.644, 0.9869, 0.7317], ["O", 0.7937, 0.8068, 0.4538], ["Hf", 0.8192, 0.1392, 0.7896], ["O", 0.1241, 0.6203, 0.9864], ["O", 0.0319, 0.0913, 0.6895], ["O", 0.512, 0.3124, 0.5137], ["O", 0.3047, 0.8296, 0.7379], ["O", 0.6817, 0.4864, 0.5065], ["O", 0.1895, 0.5896, 0.7293], ["O", 0.9049, 0.0224, 0.8219], ["Hf", 0.9612, 0.7333, 0.6336], ["O", 0.2294, 0.3027, 0.9114], ["O", 0.6505, 0.2096, 0.9009], ["O", 0.6221, 0.6271, 0.9873], ["Hf", 0.0318, 0.651, 0.7467], ["Si", 0.0629, 0.5549, 0.8434], ["Hf", 0.852, 0.6065, 0.9182], ["Si", 0.6963, 0.7814, 0.8542], ["O", 0.1965, 0.4912, 0.8472], ["O", 0.5067, 0.9725, 0.5401], ["O", 0.0603, 0.3484, 0.7116], ["O", 0.1568, 0.0532, 0.6019], ["O", 0.2864, 0.9292, 0.9721], ["O", 0.7121, 0.5689, 0.7041], ["O", 0.3281, 0.0574, 0.8367], ["Si", 0.5191, 0.6184, 0.8018], ["O", 0.0158, 0.8511, 0.7579], ["O", 0.5055, 0.2596, 0.8306], ["O", 0.656, 0.7473, 0.5224], ["O", 0.7988, 0.4366, 0.8838], ["O", 0.4571, 0.0127, 0.7424], ["O", 0.7834, 0.2781, 0.8323], ["Hf", 0.1841, 0.2211, 0.7079], ["O", 0.4212, 0.3154, 0.6289], ["O", 0.7878, 0.9877, 0.5042], ["O", 0.8278, 0.0224, 0.7377], ["O", 0.0552, 0.5272, 0.4533], ["Hf", 0.0142, 0.1428, 0.6304], ["Hf", 0.6243, 0.348, 0.8659], ["Si", 0.1518, 0.599, 0.4822], ["O", 0.7687, 0.4249, 0.6433], ["O", 0.8026, 0.4909, 0.9622], ["Hf", 0.9842, 0.8607, 0.818], ["O", 0.9307, 0.507, 0.7516], ["O", 0.075, 0.8737, 0.6574], ["O", 0.5422, 0.7307, 0.6799], ["Hf", 0.3576, 0.4281, 0.8302], ["O", 0.0063, 0.6023, 0.8858], ["O", 0.5548, 0.9866, 0.4522], ["Hf", 0.6491, 0.0357, 0.9143], ["Si", 0.0098, 0.7444, 0.5482], ["O", 0.1537, 0.0881, 0.8957], ["O", 0.4137, 0.8209, 0.5985], ["O", 0.972, 0.5537, 0.6334], ["Hf", 0.4123, 0.149, 0.7941], ["O", 0.8837, 0.3812, 0.4259], ["O", 0.5031, 0.45, 0.4531], ["O", 0.1352, 0.9059, 0.8449], ["O", 0.3485, 0.3058, 0.7056], ["O", 0.9462, 0.2547, 0.7711], ["Hf", 0.2357, 0.8979, 0.6285], ["O", 0.4043, 0.0449, 0.6074], ["O", 0.1417, 0.111, 0.9938], ["Si", 0.2334, 0.9891, 0.8684], ["O", 0.0777, 0.6362, 0.5234], ["O", 0.3673, 0.8696, 0.4258], ["O", 0.7676, 0.982, 0.956], ["O", 0.2434, 0.0828, 0.7486]]}, "definitions": "The barrier for holes is the channel's valence edge less the insulator's, and that for electrons is the insulator's conduction edge less the channel's. By our own rule, the glass's valence edge passes over one filled level for every 20 anions, which in oxides usually puts it 0.2 to 0.7 eV under the highest, and with nitrogen can put it further. Its conduction edge passes over up to as many empty levels that are spread over fewer than ten atoms.", "run_times": ["r²SCAN and HSE06 on the channel's crystal in our DFT code (8 atoms): 26 s on 16 vCPUs (Intel Xeon).", "melt, quench and vibrations of the glass with PET-MAD, 6 runs (108 atoms): 848 to 2,033 s each on 4 vCPUs (AMD EPYC, Intel Xeon).", "r²SCAN relaxation of the glass in our DFT code, 6 runs (108 atoms): 125 to 521 s each on 16 vCPUs (AMD EPYC, Intel Xeon).", "levels of the glass in our DFT code, once with HSE06 and twice with dielectric-dependent PBE0, 6 runs (108 atoms): 339 to 556 s each on 16 vCPUs (AMD EPYC).", "melt and quench of the insulator on the channel with PET-MAD, 10 runs (224 atoms): 469 to 1,367 s each on 16 vCPUs (AMD EPYC, Intel Xeon).", "r²SCAN relaxation of the stack in our DFT code, 10 runs (224 atoms): 156 to 368 s each on 16 vCPUs (AMD EPYC, Intel Xeon)."]}